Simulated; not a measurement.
{"material": "amorphous Nb₁O₁.₈₂N₀.₄₅ on monolayer MoSe₂", "family": "amorphous insulators on monolayer channels", "design": {"channel": "MoSe2", "host": "Nb", "guest": null, "share": 0.1, "nitrogen": 0.2}, "what": "one periodic stack of amorphous Nb₁O₁.₈₂N₀.₄₅ and monolayer MoSe₂, with two interfaces", "formula": "Mo12Nb37H8N17O71Se24", "method": "A stack is periodic, with one perfect trigonal prismatic sheet of 12 formula units between the two faces of a film of the insulator. The film was melted and quenched alone by the learned potential PET-MAD, with every mass set to 25 u, and four hydrogens on each face, which extra anions balance (two H₂O in an oxide). Restraints kept it within 21 Å, the anions apart, and each hydrogen on an anion near its face. That potential, with D3's dispersion, laid the sheet on the film and set the stack's height. Then r²SCAN+rVV10 relaxed its atoms for up to about eight steps at Γ, and r²SCAN at one other k-point lined up the sheet and the film's middle by the potentials at their atoms. The insulator's edges are medians over 6 cells of the glass alone, which PET-MAD quenched and r²SCAN relaxed. They are from PBE0 with 1/ε∞ of exact exchange, in one snapshot of PET-MAD's zero-point and 300 K vibrations. The sheet is cut from the 2H crystal, as r²SCAN+rVV10 relaxes that. Its edges are the free sheet's in HSE06, each moved as spin–orbit coupling moves r²SCAN's. The code is our DFT code, but for the crystal, the spin–orbit shifts and the glass's ε∞, which are VASP's.", "check_against_measurements": {"summary": "This method failed its check, against 20 barriers for holes by photoemission on MoS₂ and WS₂ of one or more layers. A change of insulator was 1.31 eV off (root mean square), where 0.5 was allowed and predicting no change gives 1.28. The values were 1.0 eV off, and the worst, one each of TiO₂ and ZnO, 2.5 eV. Three changes of channel on silica were 0.95 eV off, against 0.57. Six conduction edges by internal photoemission were from 0.4 eV too low to 1.4 eV too high. These figures are from before hydrogen was tethered to the anions in the melt. The channel's gap, which the barrier for electrons subtracts, is unchecked, as are the density, the permittivity and the bonds.", "properties": {}}, "caveats": ["The barriers rest on the dipoles of the film's faces, which the potential and the assumed amount of hydrogen set, and the standard errors leave that out. The potential feels no long-range field, and nothing keeps a film unpolarised. So a stack's barriers are for the film's middle, between faces whose own can differ by 2 eV. An insulator that is grown on a sheet may meet it quite differently, and its screening of the sheet's gap isn't included.", "A stack has a gap if r²SCAN gives it over 0.3 eV at its one k-point. The others are averaged in, and the mean is unsound if they are the majority.", "By our own rule, a cell is partly crystallised if its cations' strongest Bragg peak is over half a perfect crystal's. Glassy ones have 0.15 to 0.4 of it, and some lie between.", "The hybrid's gaps of these glasses can miss those of real films by about 2 eV either way. Silica's is 9.9 eV against a measured 8.9 (Afanas'ev and Stesmans, 2000).", "The quick quench leaves defects in some films, such as molecules of water, or silicon with under four anions."], "this_stack": {"electron_barrier_ev": 0.179, "hole_barrier_ev": 1.764, "r2scan_gap_at_one_k_point_ev": 1.558}, "mean_of_all_stacks": {"electron_barrier_ev": -0.264, "hole_barrier_ev": 2.208, "percent_with_a_gap": 93.75}, "partly_crystallised": false, "strongest_bragg_peak_of_the_cations": 0.239, "closest_pair_across_without_hydrogen": {"atoms": "Se–O", "angstrom": 3.04}, "hydrogens_on_no_anion": 0, "oxygens_with_two_or_more_hydrogens": 2, "quench_ps": 14.4, "structure_from_learned_potential": {"lattice_angstrom": [[11.46, 0.0, 0.0], [-5.73, 9.924, 0.0], [0.0, 0.0, 25.072]], "sites_fractional": [["Mo", 0.1741, 0.6751, 0.0652], ["Se", 0.8393, 0.3405, 0.9991], ["Se", 0.8404, 0.3407, 0.131], ["Mo", 0.3396, 0.0069, 0.066], ["Se", 0.0071, 0.6742, 0.9998], ["Se", 0.0064, 0.6733, 0.1314], ["Mo", 0.1727, 0.1728, 0.0659], ["Se", 0.8388, 0.8399, 0.9998], ["Se", 0.8387, 0.8406, 0.1314], ["Mo", 0.3396, 0.5077, 0.0655], ["Se", 0.0074, 0.1735, 1.0], ["Se", 0.0034, 0.1723, 0.1302], ["Mo", 0.5058, 0.8405, 0.0657], ["Se", 0.1746, 0.5085, 0.999], ["Se", 0.1725, 0.5084, 0.1307], ["Mo", 0.5052, 0.3393, 0.0663], ["Se", 0.173, 0.0065, 0.9998], ["Se", 0.1722, 0.0065, 0.132], ["Mo", 0.6717, 0.6734, 0.0658], ["Se", 0.3393, 0.3393, 0.0001], ["Se", 0.3377, 0.3406, 0.1316], ["Mo", 0.8373, 0.0061, 0.065], ["Se", 0.5061, 0.674, 0.9995], ["Se", 0.5055, 0.6738, 0.1319], ["Mo", 0.6724, 0.1736, 0.0654], ["Se", 0.3405, 0.8419, 0.9995], ["Se", 0.3393, 0.8402, 0.1317], ["Mo", 0.8398, 0.507, 0.0655], ["Se", 0.5053, 0.1734, 0.9998], ["Se", 0.5065, 0.1736, 0.132], ["Mo", 0.0062, 0.8401, 0.0657], ["Se", 0.6711, 0.5057, 0.0006], ["Se", 0.6729, 0.507, 0.1317], ["Mo", 0.0065, 0.3412, 0.0649], ["Se", 0.671, 0.0064, 0.9992], ["Se", 0.6726, 0.0074, 0.1316], ["O", 0.437, 0.8372, 0.7848], ["Nb", 0.6157, 0.9785, 0.4875], ["Nb", 0.5598, 0.0472, 0.6125], ["O", 0.1358, 0.8403, 0.3971], ["O", 0.5919, 0.8392, 0.5331], ["Nb", 0.7613, 0.3145, 0.3111], ["N", 0.4363, 0.6953, 0.6952], ["N", 0.896, 0.4432, 0.3618], ["O", 0.5706, 0.5755, 0.3479], ["O", 0.0779, 0.5536, 0.5453], ["Nb", 0.3105, 0.9108, 0.4366], ["O", 0.9498, 0.7343, 0.6878], ["O", 0.5804, 0.1356, 0.3072], ["O", 0.0851, 0.0521, 0.3841], ["N", 0.3571, 0.4611, 0.8675], ["O", 0.1814, 0.7244, 0.4673], ["O", 0.2182, 0.6604, 0.6176], ["N", 0.9938, 0.313, 0.5508], ["Nb", 0.5484, 0.0509, 0.7777], ["O", 0.8552, 0.317, 0.2559], ["O", 0.0829, 0.9711, 0.7665], ["O", 0.3124, 0.1475, 0.5703], ["Nb", 0.612, 0.7491, 0.379], ["O", 0.5114, 0.6305, 0.6048], ["Nb", 0.6076, 0.2568, 0.4543], ["O", 0.1609, 0.6476, 0.3514], ["Nb", 0.4921, 0.3172, 0.5572], ["O", 0.3779, 0.9099, 0.3659], ["N", 0.1475, 0.3268, 0.3456], ["Nb", 0.156, 0.0353, 0.5341], ["O", 0.5411, 0.2041, 0.6257], ["Nb", 0.8823, 0.5326, 0.6647], ["Nb", 0.5671, 0.6589, 0.5261], ["N", 0.2344, 0.4392, 0.6451], ["O", 0.6958, 0.4514, 0.6739], ["O", 0.2704, 0.6989, 0.8603], ["Nb", 0.2512, 0.8035, 0.8013], ["O", 0.6674, 0.9853, 0.7558], ["O", 0.0577, 0.3963, 0.873], ["O", 0.6422, 0.4858, 0.8244], ["O", 0.0864, 0.3247, 0.2287], ["O", 0.4717, 0.4394, 0.727], ["N", 0.9302, 0.9908, 0.6828], ["O", 0.8454, 0.4407, 0.8599], ["O", 0.6112, 0.8694, 0.3252], ["O", 0.9906, 0.2584, 0.661], ["Nb", 0.0331, 0.6276, 0.4011], ["O", 0.404, 0.8717, 0.4945], ["O", 0.1456, 0.2509, 0.7446], ["Nb", 0.8786, 0.4272, 0.5368], ["O", 0.8004, 0.8374, 0.3819], ["O", 0.6565, 0.4014, 0.2905], ["Nb", 0.8505, 0.2816, 0.8449], ["N", 0.5755, 0.2067, 0.7386], ["Nb", 0.081, 0.4501, 0.6139], ["O", 0.4119, 0.6806, 0.3917], ["O", 0.3485, 0.9912, 0.8045], ["Nb", 0.2256, 0.5174, 0.8503], ["N", 0.8677, 0.3927, 0.6118], ["O", 0.4002, 0.8731, 0.5965], ["O", 0.8621, 0.5238, 0.7506], ["O", 0.5916, 0.0981, 0.5408], ["O", 0.0792, 0.4823, 0.4278], ["O", 0.7167, 0.7793, 0.7195], ["N", 0.5344, 0.0758, 0.4322], ["Nb", 0.2039, 0.2524, 0.407], ["O", 0.7162, 0.041, 0.6266], ["O", 0.7715, 0.1752, 0.3637], ["Nb", 0.5634, 0.999, 0.3513], ["Nb", 0.2302, 0.3775, 0.2781], ["O", 0.6178, 0.3457, 0.3916], ["O", 0.2175, 0.7693, 0.7262], ["N", 0.3933, 0.3486, 0.2725], ["Nb", 0.5733, 0.7884, 0.7492], ["Nb", 0.9213, 0.7292, 0.5313], ["Nb", 0.9774, 0.8736, 0.4058], ["N", 0.8044, 0.3062, 0.4709], ["O", 0.8551, 0.1494, 0.8906], ["O", 0.471, 0.9676, 0.6865], ["Nb", 0.5207, 0.3971, 0.3337], ["O", 0.2603, 0.016, 0.4734], ["Nb", 0.9896, 0.1759, 0.5109], ["Nb", 0.8677, 0.5932, 0.8145], ["O", 0.4345, 0.8795, 0.2698], ["O", 0.2817, 0.4301, 0.43], ["O", 0.9007, 0.6233, 0.5955], ["Nb", 0.9087, 0.0826, 0.6307], ["O", 0.4546, 0.2466, 0.486], ["O", 0.6762, 0.3739, 0.5364], ["N", 0.0319, 0.4952, 0.6878], ["O", 0.3555, 0.2609, 0.8095], ["O", 0.1643, 0.182, 0.4854], ["N", 0.3041, 0.5549, 0.2967], ["O", 0.0027, 0.2171, 0.433], ["O", 0.1042, 0.8567, 0.5601], ["Nb", 0.4143, 0.5116, 0.6572], ["N", 0.0115, 0.067, 0.5699], ["O", 0.8419, 0.6709, 0.8951], ["Nb", 0.3401, 0.7821, 0.6724], ["O", 0.3628, 0.2703, 0.3771], ["Nb", 0.9093, 0.3138, 0.4101], ["O", 0.3247, 0.1629, 0.6995], ["O", 0.4532, 0.3751, 0.627], ["O", 0.5236, 0.6492, 0.8], ["Nb", 0.482, 0.4616, 0.8058], ["O", 0.2047, 0.5029, 0.7768], ["O", 0.9095, 0.5903, 0.4878], ["Nb", 0.9138, 0.842, 0.7284], ["Nb", 0.225, 0.1511, 0.7582], ["N", 0.9747, 0.882, 0.4804], ["Nb", 0.0576, 0.3667, 0.7295], ["O", 0.655, 0.1494, 0.8354], ["O", 0.3499, 0.6237, 0.5254], ["O", 0.9025, 0.677, 0.3851], ["N", 0.9131, 0.2876, 0.7758], ["O", 0.5937, 0.677, 0.4531], ["O", 0.8487, 0.7452, 0.7956], ["O", 0.7464, 0.7064, 0.5434], ["Nb", 0.2684, 0.7153, 0.5374], ["Nb", 0.5249, 0.2944, 0.6909], ["O", 0.4852, 0.4629, 0.5295], ["O", 0.8016, 0.062, 0.5018], ["Nb", 0.2471, 0.5391, 0.3725], ["O", 0.6243, 0.9177, 0.4191], ["O", 0.0631, 0.7128, 0.8189], ["H", 0.4104, 0.305, 0.2403], ["H", 0.3512, 0.8802, 0.274], ["H", 0.4092, 0.786, 0.2765], ["H", 0.0004, 0.3229, 0.2365], ["H", 0.3175, 0.374, 0.8892], ["H", 0.8098, 0.733, 0.8886], ["H", 0.9342, 0.1713, 0.9114], ["H", 0.7801, 0.6042, 0.9204]]}, "structure_after_r2scan": {"lattice_angstrom": [[11.46, 0.0, 0.0], [-5.73, 9.924, 0.0], [0.0, 0.0, 25.072]], "sites_fractional": [["Mo", 0.1973, 0.6725, 0.0606], ["Se", 0.8624, 0.337, 0.995], ["Se", 0.8654, 0.3382, 0.1276], ["Mo", 0.3636, 0.0046, 0.0618], ["Se", 0.0301, 0.6713, 0.9947], ["Se", 0.0309, 0.6711, 0.1277], ["Mo", 0.1957, 0.1697, 0.0615], ["Se", 0.8625, 0.8388, 0.9961], ["Se", 0.8633, 0.8383, 0.1281], ["Mo", 0.3643, 0.5051, 0.0611], ["Se", 0.03, 0.1703, 0.9952], ["Se", 0.029, 0.1709, 0.1272], ["Mo", 0.5294, 0.8375, 0.0619], ["Se", 0.199, 0.5061, 0.9944], ["Se", 0.1973, 0.5061, 0.1265], ["Mo", 0.5292, 0.336, 0.0623], ["Se", 0.1967, 0.0036, 0.9952], ["Se", 0.1962, 0.0037, 0.128], ["Mo", 0.696, 0.6712, 0.0622], ["Se", 0.3635, 0.3363, 0.9958], ["Se", 0.3617, 0.3371, 0.1277], ["Mo", 0.862, 0.0045, 0.0616], ["Se", 0.5308, 0.6719, 0.9952], ["Se", 0.5292, 0.6707, 0.1284], ["Mo", 0.6965, 0.1711, 0.0619], ["Se", 0.3647, 0.8395, 0.9949], ["Se", 0.3623, 0.8372, 0.1279], ["Mo", 0.8645, 0.5044, 0.0615], ["Se", 0.5301, 0.1708, 0.9955], ["Se", 0.53, 0.1703, 0.1288], ["Mo", 0.0297, 0.8373, 0.0615], ["Se", 0.6949, 0.5025, 0.9969], ["Se", 0.6973, 0.504, 0.1283], ["Mo", 0.0307, 0.3382, 0.0606], ["Se", 0.6947, 0.0038, 0.9956], ["Se", 0.6961, 0.0044, 0.1285], ["O", 0.4284, 0.8322, 0.7883], ["Nb", 0.6111, 0.9836, 0.4885], ["Nb", 0.5547, 0.0476, 0.6146], ["O", 0.1311, 0.8433, 0.4], ["O", 0.5917, 0.844, 0.5341], ["Nb", 0.7523, 0.3174, 0.3133], ["N", 0.426, 0.6927, 0.6979], ["N", 0.8894, 0.4477, 0.3644], ["O", 0.5655, 0.5813, 0.3478], ["O", 0.0752, 0.5497, 0.5464], ["Nb", 0.3056, 0.9127, 0.4392], ["O", 0.9346, 0.7298, 0.6825], ["O", 0.5741, 0.1372, 0.3089], ["O", 0.0837, 0.0561, 0.3853], ["N", 0.3427, 0.453, 0.8672], ["O", 0.178, 0.7278, 0.4703], ["O", 0.2116, 0.6635, 0.6186], ["N", 0.9899, 0.311, 0.5543], ["Nb", 0.537, 0.0464, 0.7812], ["O", 0.8461, 0.3208, 0.2583], ["O", 0.0761, 0.9668, 0.7639], ["O", 0.3067, 0.1524, 0.5721], ["Nb", 0.6055, 0.7527, 0.3794], ["O", 0.5226, 0.6411, 0.6082], ["Nb", 0.6032, 0.264, 0.4558], ["O", 0.1594, 0.654, 0.3562], ["Nb", 0.4841, 0.3215, 0.557], ["O", 0.374, 0.9128, 0.3686], ["N", 0.139, 0.3299, 0.3476], ["Nb", 0.1491, 0.0367, 0.5366], ["O", 0.531, 0.2002, 0.6283], ["Nb", 0.8721, 0.5252, 0.6634], ["Nb", 0.566, 0.6645, 0.527], ["N", 0.2397, 0.4427, 0.6384], ["O", 0.6872, 0.4484, 0.6757], ["O", 0.2618, 0.6941, 0.8642], ["Nb", 0.2439, 0.7977, 0.805], ["O", 0.6584, 0.9828, 0.7601], ["O", 0.0437, 0.3894, 0.8776], ["O", 0.6334, 0.4814, 0.8253], ["O", 0.084, 0.3378, 0.2282], ["O", 0.4656, 0.4433, 0.728], ["N", 0.9236, 0.9893, 0.682], ["O", 0.837, 0.4353, 0.8592], ["O", 0.6048, 0.8732, 0.3262], ["O", 0.9928, 0.2623, 0.6627], ["Nb", 0.0238, 0.6301, 0.4032], ["O", 0.4015, 0.8728, 0.4963], ["O", 0.1318, 0.2518, 0.7461], ["Nb", 0.8739, 0.4319, 0.5417], ["O", 0.7951, 0.8421, 0.3825], ["O", 0.6475, 0.4028, 0.291], ["Nb", 0.8388, 0.2734, 0.8465], ["N", 0.5599, 0.1993, 0.7405], ["Nb", 0.0845, 0.4493, 0.6154], ["O", 0.4092, 0.6847, 0.395], ["O", 0.3399, 0.9854, 0.8085], ["Nb", 0.2098, 0.5102, 0.854], ["N", 0.8493, 0.3776, 0.6144], ["O", 0.3961, 0.8744, 0.5981], ["O", 0.8579, 0.5213, 0.7493], ["O", 0.5877, 0.1007, 0.5437], ["O", 0.0738, 0.4841, 0.4295], ["O", 0.708, 0.7797, 0.7205], ["N", 0.531, 0.0802, 0.435], ["Nb", 0.1975, 0.2587, 0.4087], ["O", 0.711, 0.0404, 0.6292], ["O", 0.7652, 0.1802, 0.3671], ["Nb", 0.5592, 0.0043, 0.354], ["Nb", 0.2216, 0.384, 0.28], ["O", 0.6117, 0.3477, 0.3923], ["O", 0.2112, 0.7653, 0.7295], ["N", 0.3869, 0.3586, 0.2723], ["Nb", 0.5655, 0.787, 0.7516], ["Nb", 0.9174, 0.7319, 0.5294], ["Nb", 0.9729, 0.8786, 0.4051], ["N", 0.7994, 0.3153, 0.4734], ["O", 0.8559, 0.1358, 0.8837], ["O", 0.4646, 0.9642, 0.6889], ["Nb", 0.5121, 0.4013, 0.3331], ["O", 0.2562, 0.0166, 0.4769], ["Nb", 0.9854, 0.1777, 0.5119], ["Nb", 0.8601, 0.5876, 0.8137], ["O", 0.4144, 0.8751, 0.2705], ["O", 0.2753, 0.4334, 0.4334], ["O", 0.8958, 0.6054, 0.5908], ["Nb", 0.9036, 0.0873, 0.6314], ["O", 0.447, 0.253, 0.4855], ["O", 0.6664, 0.3767, 0.5392], ["N", 0.0275, 0.4941, 0.687], ["O", 0.3441, 0.2573, 0.8073], ["O", 0.1577, 0.1824, 0.4871], ["N", 0.2968, 0.5611, 0.299], ["O", 0.9982, 0.2215, 0.4342], ["O", 0.0919, 0.8577, 0.5633], ["Nb", 0.4193, 0.5186, 0.6576], ["N", 0.0031, 0.0648, 0.5706], ["O", 0.8393, 0.6716, 0.8931], ["Nb", 0.3316, 0.7811, 0.6744], ["O", 0.3574, 0.2786, 0.3767], ["Nb", 0.904, 0.319, 0.4129], ["O", 0.3131, 0.1678, 0.6983], ["O", 0.4551, 0.3812, 0.6281], ["O", 0.5171, 0.6465, 0.8021], ["Nb", 0.4736, 0.4593, 0.8066], ["O", 0.189, 0.5029, 0.7801], ["O", 0.9067, 0.5946, 0.4852], ["Nb", 0.9059, 0.8385, 0.726], ["Nb", 0.2116, 0.1503, 0.7569], ["N", 0.9694, 0.8837, 0.4805], ["Nb", 0.0436, 0.3656, 0.7331], ["O", 0.6428, 0.1458, 0.8389], ["O", 0.3509, 0.6274, 0.5283], ["O", 0.8992, 0.6835, 0.3827], ["N", 0.8924, 0.2829, 0.7758], ["O", 0.5938, 0.6819, 0.4547], ["O", 0.8414, 0.7385, 0.7928], ["O", 0.7438, 0.7049, 0.5456], ["Nb", 0.2659, 0.7165, 0.5391], ["Nb", 0.5157, 0.2916, 0.6922], ["O", 0.475, 0.4676, 0.5312], ["O", 0.7972, 0.0676, 0.5021], ["Nb", 0.2425, 0.5441, 0.3744], ["O", 0.6192, 0.9194, 0.4207], ["O", 0.0542, 0.7032, 0.8202], ["H", 0.4197, 0.3465, 0.236], ["H", 0.33, 0.8645, 0.2832], ["H", 0.3981, 0.7832, 0.2718], ["H", 0.9969, 0.3325, 0.2358], ["H", 0.3076, 0.3669, 0.8895], ["H", 0.8074, 0.7342, 0.8872], ["H", 0.9303, 0.1551, 0.9072], ["H", 0.7771, 0.6037, 0.9182]]}, "definitions": "The barrier for holes is the channel's valence edge less the insulator's, and that for electrons is the insulator's conduction edge less the channel's. By our own rule, the glass's valence edge passes over one filled level for every 20 anions, which in oxides usually puts it 0.2 to 0.7 eV under the highest, and with nitrogen can put it further. Its conduction edge passes over up to as many empty levels that are spread over fewer than ten atoms.", "run_times": ["r²SCAN and HSE06 on the channel in our DFT code, 2 runs (3 to 12 atoms): 10 to 58 s each on 16 vCPUs (AMD EPYC).", "melt, quench and vibrations of the glass with PET-MAD, 6 runs (101 atoms): 862 to 1,415 s each on 4 vCPUs (AMD EPYC, Intel Xeon).", "r²SCAN relaxation of the glass in our DFT code, 6 runs (101 atoms): 266 to 658 s each on 16 vCPUs (AMD EPYC).", "levels of the glass in our DFT code, once with HSE06 and twice with dielectric-dependent PBE0, 6 runs (101 atoms): 251 to 495 s each on 16 vCPUs (AMD EPYC, Intel Xeon).", "melt and quench of the film with PET-MAD, 16 runs (133 atoms): 826 to 2,323 s each on 4 vCPUs (AMD EPYC, Intel Xeon).", "relaxation of the sheet on the film with PET-MAD and D3, 16 runs (169 atoms): 277 to 820 s each on 4 vCPUs (AMD EPYC, Intel Xeon).", "r²SCAN+rVV10 relaxation of the stack in our DFT code, 16 runs (169 atoms): 82 to 220 s each on 16 vCPUs (AMD EPYC)."]}